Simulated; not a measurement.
{"film": "amorphous Ga–Zn oxide (Ga:Zn = 1:2)", "defect": "one added H", "series": "Added H atoms in amorphous Ga–Zn oxide (Ga:Zn = 1:2), from site to site", "method": "Plane-wave PAW DFT in our DFT code, at the one k-point (¼, ¼, ¼) and at the film's own fixed lattice. r²SCAN found the structures, with the middle of a smooth cutoff at 330 eV in the searches and then at 540 eV. HSE06, DD-PBE0 and HISS are single points at those structures, at 510 eV. DD-PBE0 has 1/ε∞ = 0.302 of exact exchange, by the film's calculated ε∞, and HISS is a double range-separated hybrid. An even number of electrons was relaxed without spin, and then tested for a lower magnetic state in r²SCAN, but in the hybrids only at saddles with a narrow gap. \"HSE06, relaxed\" is no single point, but has each structure converged again in HSE06. At each charge DFT relaxed starting structures about the site, and for a full shell that stayed there a learned potential proposed more. The lowest form at the site was taken, which needn't be the lowest in the cell. Where hops were searched, it then settled, step by step, into any lower minimum that it reaches with its electrons kept, either over less than 0.2 eV or, if that minimum is no hop away, by a way no higher than its lowest hop. Values are for the settled form unless they say otherwise. H was searched throughout one sphere, of radius 3.5 Å about an O, so its forms lie at different places. At +1 it's a hydroxyl. At −1 it was searched as H⁻ on metal, and separately as a hydroxyl beside two electrons that metals trap within 4.2 Å of the H, and a level takes the lower of those in each method unless it says otherwise. That second search mostly began by drawing two metals together as the O between them made way. It had no learned potential, hops or settling, so how fast its form arises is unknown, and charge 0 wasn't started from it. A formation energy has the Fermi level at the conduction edge, counts O from ½O₂ and H from ½H₂ at rest, and has Kumagai and Oba's correction for a charge's images. A level (q/q′) is the Fermi level at which those charges tie. Levels are counted from the same method's conduction edge in the perfect cell, with its atoms at rest, so a negative one is in the gap and a positive one in the band. That edge is at Γ, from a 2×2×2 mesh. Electrons that spread over more than a quarter of the atoms are the band's, and give no value. Atoms' shares and charges, lengths and harmonic wavenumbers are r²SCAN's. A free energy adds the ideal gas and three modes for each atom that comes or goes, and no other change in the film's vibrations or edges. To see whether the glass itself had relaxed, each full shell's form was undone, with any missing O put back in the best of up to 25 holes. A form one hop away wasn't, and may include such a gain. It's the end of one of the lowest few hops, and others may end lower. In, Ga and Zn count as bonded to O within 2.65, 2.35 and 2.5 Å, and to H within 2.45, 2.2 and 2.25. A bond to O is broken or made if it passes that by 0.15 Å on both sides. Coordinates are in Å from the O, the vacant site, the H or the middle of two H.", "film's_making": "The film is modelled by 7 cubic, periodic and stoichiometric cells of 156 atoms, with no surface and no hydrogen of their own. A learned potential cooled each from a melt, at 30 K/ps from 1,900 to 700 K, at no pressure. Most compositions were cooled more slowly, but those like this one then tend to crystallise. 1 more of this film's cells was dropped for beginning to crystallise. r²SCAN relaxed the cells to zero pressure, though a cube keeps a shear stress of about 1 GPa, and aged them: it put a vacancy (neutral, and +2) or a proton at each O, or a hydride beside each metal atom, relaxed, undid that and relaxed again, and kept any form that was over 0.04 eV lower with no O–O or metal–metal bond. A wider search can still find lower ones. A sputtered or ALD film isn't made so, and its structure may differ.", "known_errors": "At 34 sites r²SCAN's search was repeated with twice the effort and another seed. Of their 60 forms, 49 kept their energy within 0.05 eV. Seven came out lower, by up to 0.4 eV (about 30% of r²SCAN's gap), and four higher, by up to 0.75. Forms in five compositions were relaxed again in cells eight times as large, in r²SCAN at the lower cutoff and with no new search. Some bare vacancies then gave their electrons to the band, and fell by 0.4 to 1.5 eV (30% of r²SCAN's gap or more), so the small cell can hold forms that a film wouldn't. They were all three neutral ones whose filled level lay within 0.3 eV of the conduction edge, three of 13 from there to 0.7, and seven of nine at +1 within 0.6, but none of 13 deeper forms. With electrons kept at the defect, 39 levels moved by 0.05 eV (root mean square; 4% of that gap), and 81 formation energies by 0.06, but 20 others, in which more than five atoms move over 0.5 Å, by 0.18 (15%). At the same structures, 16 r²SCAN levels differed in VASP by 0.04 eV, and 40 formation energies by 0.07 (root mean squares; 3 and 5% of the gap). From each method's conduction edge, 29 levels lay on average 0.57 eV higher in r²SCAN than in the RPA with G₀W₀'s edge, and 0.40 higher in HSE06 (19 and 14% of G₀W₀'s gap). DD-PBE0's and HISS's differed from the RPA's by 2 and 5% of it (root mean squares), though their gaps are 17% wider. Those tests were made before the hydroxyl was searched at −1. With about twice the starts its energy stayed within 0.05 eV at 17 of 24 sites, fell at six, by up to 0.3 eV (about 25% of r²SCAN's gap), and rose at one, by 0.4. A site then also starts from the whole cell's other minima, which lowered about one in eight, by a median of 0.3 eV and up to 1.2. Others may be missed by as much. In cells eight times as large, 20 forms with two electrons trapped beside one H were relaxed again too. Five of the nine whose filled level lay over r²SCAN's conduction edge or within 0.3 eV of it gave them to the band, but none of 11 deeper ones. With their electrons kept, their levels moved by 0.05 eV (root mean square; 3% of r²SCAN's gap). With the hydroxyl, 13 r²SCAN levels differed in VASP by 0.02 eV (2% of the gap), and 11 lay on average 0.57 eV over the RPA's, HSE06's 0.36 over, DD-PBE0's 0.04 under and HISS's 0.06 over (19, 12, 1 and 2% of G₀W₀'s gap). The correction for images puts its whole charge at the H, which by a model of two point charges lowers its level by about 0.02 eV.", "lab_check": "We found no measured thermodynamic level or formation energy of this defect in an amorphous film, so those and their trends with composition are unchecked. r²SCAN and HSE06 make H a shallow donor in crystalline ZnO, In₂O₃ and β-Ga₂O₃, as H or muonium is observed to be, while DD-PBE0 and HISS put its (+1/−1) level 0.3 eV under β-Ga₂O₃'s conduction edge. In dense amorphous InGaZnO₄ each method makes the lowest H⁺ stabler than the lowest H⁻ up to the conduction edge, in all eight cells, and in HSE06 no neutral atom was stable at any of 58 sites, as measured carriers and muons imply. A hydroxyl beside two trapped electrons, which was searched after that check, is stabler than the cell's lowest H⁺ at the edge in one of them in DD-PBE0 and HISS, and in none in r²SCAN or HSE06. With no bar set, H⁻'s filled level there (at the 50 or so sites where it stood out from the valence band) was on average 27% shallower in HSE06 than a measured state that grows with H but may be OH's, and 3 to 6% deeper in HISS and DD-PBE0. Five of hydrogen's harmonic wavenumbers in crystalline ZnO and In₂O₃ were 5.3% from measured ones in r²SCAN (root mean square, with the stretches' anharmonicity taken out), which just misses our bar of 5%. HSE06's gap of amorphous InGaZnO₄ is 21% under measured ones, and DD-PBE0's and HISS's are 8 to 9% over.", "cell": {"atoms": "Ga24 Zn48 O84", "side_Å": 12.61, "film's_density_g/cm³": 5.14}, "site": "cell 3, site 96, an O that was chosen at random, apart from its cell's others", "cell's_gap_eV": {"r²SCAN": 1.33, "HSE06": 2.56, "DD-PBE0": 3.78, "HISS": 3.45, "HSE06, relaxed": 2.59}, "calculated_static_permittivity_in_the_correction": 10.6, "charges": [{"charge": "+1", "starting_structures": "56, of which 19 went to another place or bonding", "hydrogen_is": "a hydroxyl", "hydrogen": [{"nearest_O_Å": 1.002, "next_O_Å": 1.6, "between_those_O_Å": 2.48, "nearest_O's_metals": "Ga at 1.85 Å (4 O), Zn at 2.00 Å (4 O), Zn at 2.32 Å (5 O)", "Bader_charge_e": 0.64}], "from_the_chosen_site_Å": 3.19, "film's_change": {"furthest_move": "O by 0.62 Å", "move_over_0.5_Å": "1 O", "bonds_broken": "1 Zn–O"}, "atoms_within_3.5_Å_xyz": "H 0.00 0.00 0.00; O 0.22 -0.97 -0.08; O 0.63 1.47 0.01; Zn 2.19 0.25 -0.17; Ga -0.69 -2.10 1.07; Zn 0.54 -1.50 -1.98; O -2.26 0.90 -1.59; Zn 0.35 2.46 -1.56; O 2.13 -0.43 -2.07; Ga 0.59 2.50 1.56; Zn -2.65 -0.98 -1.07; O -2.45 -1.90 0.61; O -0.77 -1.39 2.78; O 2.82 -0.82 1.39; O -1.32 -1.45 -2.59; Zn -1.21 0.55 -3.16; O 0.93 1.38 3.02", "H's_wavenumbers_cm⁻¹": [2992, 1168, 904], "formation_energy_eV": {"r²SCAN": -0.65, "HSE06": -0.41, "DD-PBE0": 0.09, "HISS": -0.07, "HSE06, relaxed": -0.4}, "of_which_the_images'_correction_in_r²SCAN_eV": 0.15, "to_add_for_a_free_energy_eV": {"for its H, against 0.05 bar of H₂": {"100 °C": 0.43}}}, {"charge": "0", "searched_without": "any start from the hydroxyl beside trapped electrons, which with one electron may be a form too, and the lowest", "starting_structures": "2, of which 1 trapped their charge elsewhere in the film and 1 gave electrons to the conduction band", "no_form": "r²SCAN found none here, and the hybrids weren't tried."}, {"charge": "−1", "searched_as": "H⁻ on metal", "starting_structures": "45, of which 9 went to another place or bonding", "hydrogen_is": "H on metal", "hydrogen": [{"nearest_O_Å": 2.718, "its_metals": "Zn at 1.67 Å (3 O), Zn at 1.76 Å (3 O)", "Bader_charge_e": -0.45}], "from_the_chosen_site_Å": 3.14, "film's_change": {"furthest_move": "Zn by 1.35 Å", "move_over_0.5_Å": "4 Zn and 3 O", "bonds_broken": "8 Zn–O", "bonds_made": "5 Zn–O"}, "atoms_within_3.5_Å_xyz": "H 0.00 0.00 0.00; Zn -1.65 0.05 0.26; Zn 1.66 0.42 0.43; Zn 0.24 0.34 -2.66; O 0.57 -1.47 -2.21; O 1.30 2.26 0.88; O -2.38 -1.66 -0.34; Zn -1.10 -2.20 -1.65; O -2.56 1.24 -1.07; O 2.83 0.09 -1.16; O 2.26 -0.56 2.00; O -2.28 0.60 1.97; Zn 0.71 3.12 -0.71; O 1.03 2.09 -2.33; Zn 2.42 -1.82 -1.41", "H's_wavenumbers_cm⁻¹": [1539, 736, 492], "highest_filled_Kohn–Sham_level_with_over_8%_on_H,_where_near_or_over_the_valence_edge_eV": {"HSE06": -2.41, "DD-PBE0": -3.62, "HISS": -3.2, "HSE06, relaxed": -2.43}, "formation_energy_eV": {"r²SCAN": 0.7, "HSE06": 0.54, "DD-PBE0": 0.0, "HISS": 0.03, "HSE06, relaxed": 0.53}, "of_which_the_images'_correction_in_r²SCAN_eV": 0.08}, {"charge": "−1", "searched_as": "a hydroxyl beside two trapped electrons", "starting_structures": "84, of which 24 gave electrons to the conduction band, 28 went to another place or bonding and 2 trapped their charge elsewhere in the film, but the structure given came from a search of the whole cell, whose runs are in that one's record", "hydrogen_is": "a hydroxyl", "hydrogen": [{"nearest_O_Å": 0.974, "next_O_Å": 1.98, "between_those_O_Å": 2.81, "nearest_O's_metals": "Ga at 1.92 Å (4 O), Zn at 2.12 Å (4 O), Zn at 2.34 Å (5 O)", "Bader_charge_e": 0.6}], "trapped_electrons": {"of_the_highest_filled_level": "Ga with 3 O has 22% (and gains 0.73 e), Zn with 3 O has 21% (and gains 0.43 e)", "closest_of_those_metals": "Ga–Zn at 2.47 Å, against 4.39 in the perfect film"}, "from_the_chosen_site_Å": 3.39, "film's_change": {"furthest_move": "Ga by 1.21 Å", "move_over_0.5_Å": "1 Ga, 3 Zn and 1 O", "bonds_broken": "1 Ga–O and 5 Zn–O", "bonds_made": "2 Zn–O"}, "atoms_within_3.5_Å_xyz": "H 0.00 0.00 0.00; O 0.61 -0.76 0.07; O -0.77 1.25 -1.33; Zn -1.73 -0.35 -1.74; Ga -0.02 -2.19 1.17; Zn 1.06 1.58 -1.82; Zn 2.68 -0.38 0.28; O -1.47 -1.51 1.95; Zn 1.03 -2.44 -1.50; O -0.86 -1.98 -2.32; Ga -1.25 0.10 2.92; O 2.99 0.95 -1.10", "H's_wavenumbers_cm⁻¹": [3567, 947, 671], "trapped_electrons'_Kohn–Sham_level_eV": {"r²SCAN": -0.79, "HSE06": -1.49, "DD-PBE0": -2.56, "HISS": -2.06, "HSE06, relaxed": -1.5}, "formation_energy_eV": {"r²SCAN": 0.46, "HSE06": 0.24, "DD-PBE0": -0.21, "HISS": 0.05, "HSE06, relaxed": 0.22}, "of_which_the_images'_correction_in_r²SCAN_eV": 0.07, "to_add_for_a_free_energy_eV": {"for its H, against 0.05 bar of H₂": {"100 °C": 0.44}}}], "level_(+1/−1)_from_the_conduction_edge_eV": {"r²SCAN": 0.55, "HSE06": 0.32, "DD-PBE0": -0.15, "HISS": 0.05, "HSE06, relaxed": 0.31}, "that_level_with_each_form_at_−1_eV": {"searched as H⁻ on metal": {"r²SCAN": 0.67, "HSE06": 0.48, "DD-PBE0": -0.05, "HISS": 0.05, "HSE06, relaxed": 0.46}, "searched as a hydroxyl beside two trapped electrons": {"r²SCAN": 0.55, "HSE06": 0.32, "DD-PBE0": -0.15, "HISS": 0.06, "HSE06, relaxed": 0.31}}, "stable_charge_at_the_conduction_edge,_before_any_hop": {"r²SCAN": "+1", "HSE06": "+1", "DD-PBE0": "−1", "HISS": "+1", "HSE06, relaxed": "+1"}, "those_methods_agree_on_it": false, "repeats": [{"method": "Exact exchange with RPA correlation in our DFT code, on r²SCAN's orbitals, with a screening cutoff of 200 eV and at the same k-point and structures. The program warns of so coarse a mesh, but in one InGaZnO₄ cell a 2×2×2 one moved a level and two barriers by under 0.01 eV (about 1% of a barrier). The gap and the edge are G₀W₀'s, on r²SCAN, with a 2×2×2 mesh and a screening cutoff of 100 eV, and the images' correction is r²SCAN's.", "cell's_gap_eV": 3.22, "level_(+1/−1)_with_the_first_form_at_−1,_from_the_conduction_edge_eV": 0.08}], "notes": ["In the first form at −1, the film doesn't go back once the defect is undone, but in r²SCAN stays 0.10 eV over where it began.", "In the second form at −1, the film doesn't go back once the defect is undone, but in r²SCAN stays 0.07 eV over where it began."], "note_on_the_runs": "A run of rough relaxations has up to four, with the time of all and the steps of the longest.", "run_times": ["rough r²SCAN relaxations of a search, in our DFT code, 55 runs (156 to 157 atoms): 56 to 1,736 s each on 4 vCPUs (AMD EPYC, Intel Xeon).", "relaxations with a learned potential, and not DFT, 2 runs (157 atoms): 6 to 11 s each on one shared H100.", "r²SCAN relaxation and single point, in our DFT code, 6 runs (156 to 157 atoms): 153 to 303 s each on 8 vCPUs (AMD EPYC, Intel Xeon).", "single points in HSE06, DD-PBE0, HISS, with the search for lower states, in our DFT code, 4 runs (156 to 157 atoms): 37 to 47 s each on one H100.", "HSE06 relaxation and single point, in our DFT code, 4 runs (156 to 157 atoms): 22 to 35 s each on one H100.", "r²SCAN force constants by finite differences, in our DFT code, 3 runs (157 atoms): 258 to 422 s each on 8 vCPUs (AMD EPYC, Intel Xeon).", "the molecule H₂ in each method, in our DFT code (2 atoms): 42 s on one H200.", "single point with r²SCAN, then GW, in our DFT code (156 atoms): 38 s on one H100.", "single point with r²SCAN, then the RPA, in our DFT code, 2 runs (157 atoms): 78 to 84 s each on one H100.", "single points in r²SCAN, HSE06, DD-PBE0, HISS, with the search for lower states, in our DFT code (156 atoms): 112 s on one H100.", "single points in HSE06, with the search for lower states, in our DFT code (156 atoms): 38 s on one H100."]}